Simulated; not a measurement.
{"fragment": "SiFCH3", "formula": "SiCH3F", "face": "Pt(111)", "about": "Part of a network of reactions for the thermal atomic layer deposition of Pt on itself. The slab was cut from the crystal at rev-vdW-DF2's lattice (a = 3.954 Å), and is 6.8 Å thick, with its lowest 50% of atoms held. In rev-vdW-DF2's tests of this slab with Cl, CO and an adatom, a finer k-mesh than the energies' moved an energy of adsorption by up to 0.02 eV (1.5%), a wider cell (where the site was the same) by 0.03 eV (1.7%), and more held layers by 0.04 eV (2.7%), where the percentages are of those energies' mean size.", "method": "Plane-wave PAW DFT. rev-vdW-DF2 made the structures and vibrations, from starts that learned potentials proposed, and r²SCAN+rVV10, optB88-vdW and RPBE are single points on those structures. optB88-vdW is close kin to rev-vdW-DF2, so their agreement shows little, and RPBE has no dispersion, so it binds large fragments too weakly. A star marks what is adsorbed. Each fragment is alone in its cell on a clean face, where a film that grows is crowded and rough. Energies are electronic, with no zero-point energy unless they say so. The slab is Pt76, with its lowest 38 atoms held, in a cell of 1.29 nm² by 25 Å, with a dipole correction. Its k-mesh is 2×2 shifted for structures and 3×3 shifted for energies, which are extrapolated from a Gaussian smearing of 0.2 eV. Each energy had a search for lower electronic states. rev-vdW-DF2's also tested for a magnet, and the other methods have spin only where it found one. Free molecules and solids were relaxed in rev-vdW-DF2 too, in cells and meshes of their own, and each method has one cutoff for them and the slab. Atoms count as bonded within 1.22 times the sum of their covalent radii plus 0.1 Å, and hollows of different stacking aren't told apart. Wavenumbers are with the slab held still, so by the reduced mass the stretch of a bond to one of its atoms is too low, by up to about half where that atom is much the lighter.", "search": "The learned potential PET-MAD relaxed 112 starts, which were made by docking it at random sites. It then tried 64 changes to the lowest. Another learned potential relaxed 144 more starts. DFT relaxed 2 of the proposed structures.", "known_errors": ["Against 9 binding energies of H, O and small molecules on Ru, Rh and Ir, derived from measurements, the mean absolute error was 0.33 eV (29% of the mean size) in rev-vdW-DF2, 0.49 (43%) in r²SCAN+rVV10, 0.33 (29%) in optB88-vdW and 0.29 (25%) in RPBE. In rev-vdW-DF2, all of them were too strong. RPBE's error is mostly that of NH₃ and two alkanes, which it binds too weakly or not at all. In rev-vdW-DF2, 7 differences between them of over 0.2 eV (0.61 on average) were 25% off, and 100% had the right sign. So rev-vdW-DF2 missed our pass mark (0.2 eV and 25%, with differences under 50% off and 85% right in sign). Trends between faces are barely tested. No measured case had a halogen, a precursor or a large ligand, or was on Mo or a compound.", "A random 75 early fragments were searched again, about three times as hard and from another seed. In rev-vdW-DF2 that found a state over 0.1 eV lower (3% of a mean formation energy) in 6 of them, by at most 0.8 eV. The larger ones among them had had about 50 to 65 starts on PET-MAD, where later ones have 112."], "formation_energy_eV": {"reaction": "CH4(g) + SiH4(g) + HF(g) → SiFCH3* + 3 H2(g)", "rev-vdW-DF2": -3.11, "r²SCAN+rVV10": -3.42, "optB88-vdW": -3.13, "RPBE": -2.24, "range": "1.18 eV, 40% of their mean size (0.31 eV without RPBE)", "signs": "agree"}, "in_rev-vdW-DF2": {"bonded": "Si to 2 Pt", "bonds_to_the_slab_Å": {"Si5–Pt(s)": [2.33, 2.33]}, "own_bonds_Å": {"C1–H2": 1.1, "C1–H3": 1.1, "C1–H4": 1.1, "C1–Si5": 1.87, "Si5–F6": 1.62}, "bader_charge_e": 1.03, "bader_charges_e": {"C1": -0.72, "H2": 0.04, "H3": 0.04, "H4": 0.04, "Si5": 2.48, "F6": -0.85}, "work_function_eV": {"clean": 5.95, "with_it": 5.65}, "d_band_centre_of_the_bonded_atoms_when_clean_eV": -2.18, "largest_move_of_a_slab_atom_Å": 0.15, "wavenumbers_cm-1": "54 87 103 133 153 206 265 339 693 722 759 826 1217 1376 1383 2928 3018 3019", "structure_Å": "C1 0.00 0.00 3.25; H2 0.20 -0.88 3.89; H3 -0.99 -0.11 2.78; H4 0.00 0.90 3.88; Si5 1.35 0.15 1.98; F6 2.69 0.31 2.87; Pt(s) 1.51 -1.28 0.15; Pt(s) 1.18 1.58 0.14"}, "run_times": ["a search for a fragment's poses with the learned potential PET-MAD (82 atoms): 529 s on 16 vCPUs (AMD EPYC).", "relaxations with a learned potential, and not DFT (82 atoms): 19 s on one shared H100.", "rev-vdW-DF2 relaxation of a slab, 3 runs (76 to 82 atoms): 85 to 1,353 s each on 16 vCPUs (AMD EPYC, Intel Xeon).", "rev-vdW-DF2 single point on a slab, with a search for lower electronic states, 3 runs (76 to 82 atoms): 26 to 1,210 s each on 16 vCPUs (AMD EPYC, Intel Xeon).", "r²SCAN+rVV10 single point on a slab, with a search for lower electronic states, 2 runs (76 to 82 atoms): 201 to 337 s each on 16 vCPUs (AMD EPYC, Intel Xeon).", "optB88-vdW single point on a slab, with a search for lower electronic states, 2 runs (76 to 82 atoms): 106 to 167 s each on 16 vCPUs (AMD EPYC, Intel Xeon).", "RPBE single point on a slab, with a search for lower electronic states, 2 runs (76 to 82 atoms): 88 to 103 s each on 16 vCPUs (AMD EPYC, Intel Xeon).", "rev-vdW-DF2 force constants of an adsorbate by finite differences in the DFT code (82 atoms): 1,748 s on 16 vCPUs (Intel Xeon)."]}